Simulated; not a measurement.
{"formula": "Pt2FeGa", "space_group": "P4/mmm", "property": "plasma frequency and Fermi velocity", "method": {"name": "r²SCAN", "program": "The DFT code and BoltzTraP2 26.3.1", "known_error": "In our tests on 28 metals, its plasma frequencies missed the measured ones by 13% in the median and were mostly too high, most of all in the magnets Fe and FeSn, at 1.7 and 2.6 times the measured."}, "notes": ["BoltzTraP2 interpolated the bands from 1125 irreducible k-points. The sums over the Fermi surface are at 300 K, without spin–orbit coupling. The plasma frequency is Drude's, unscreened. All electrons are taken to have one mean free path λ, which isn't calculated. Correlations that make electrons heavier are left out.", "These are the figures of the magnetic order that is given, and can change much with that order.", "The remaining notes are on the crystal's structure and ground state.", "r²SCAN puts the magnetic metals Cr, Fe and Co too low in energy beside many of their compounds, so one that has been made can seem unstable, most of all where that element is among its competing phases.", "r²SCAN can give a metal moments that are too large, or that the real one lacks, and can choose the wrong order."], "structure": {"cell": {"a": 3.937, "c": 3.687}, "sites": [["Pt", "2e", 0, 0.5, 0.5], ["Fe", "1a", 0, 0, 0], ["Ga", "1c", 0.5, 0.5, 0]], "relaxed_in": "r²SCAN", "starting_structure": "a calculated one from the Open Quantum Materials Database"}, "values": {"plasma_frequency_eV": 4.62, "rms_fermi_velocity_1e5_m_per_s": 4.95, "resistivity_times_mean_free_path_1e-16_ohm_m2": 12.7, "lowest_plasma_frequency_eV": 3.71, "highest_plasma_frequency_eV": 6.05, "resistivity_times_mean_free_path_along_best_axis_1e-16_ohm_m2": 7.89, "resistivity_times_mean_free_path_along_worst_axis_1e-16_ohm_m2": 18.1}, "ground_state": {"method": "r²SCAN", "program": "dft", "energy_above_hull_meV_per_atom": 69, "magnetic_order": "antiferromagnetic"}, "notes_on_the_results": {"notes": ["The plasma frequency is 3.71 eV in the ab plane and 6.05 along c, with a root mean square of 4.62. On their own k-mesh, these sums have 0.48 states per eV and atom at the Fermi level.", "The resistivity times λ is 18.1 × 10⁻¹⁶ Ω m² in the ab plane and 7.89 along c, with a harmonic mean of 12.7."]}, "run_times": {"this_property": ["r²SCAN single point with band energies, 8 runs (8 atoms, 1,800 k-points, spin-polarised): from 19 s (bands at 563 k-points) to 62 s (bands at 320 k-points) on 16 vCPUs, summing to 4.1 min.", "BoltzTraP2, band interpolation and Boltzmann transport, 4 runs (8 atoms, 12 bands): from 10 s (80 irreducible k-points) to 22 s (1,125 irreducible k-points) on 4 vCPUs (AMD EPYC), summing to 60 s.", "Together these used 69 vCPU-minutes."]}}